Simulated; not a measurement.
{"formula": "AgScCr2O8·2H2O", "space_group": "P-1", "property": "surface energy and band edges", "of": {"face": "(0 0 1)", "termination": "half a plane of Ag, with O at 0.31 Å beneath it as cut"}, "method": {"name": "r²SCAN on a slab, with HSE06 for the band edges that are marked so", "program": "dft", "known_error": "In our tests on ten faces, ionisation energies were on average 0.4 eV off in HSE06 and 0.8 in r²SCAN, and up to 1.1 and 1.7 too low (MgO), and seven faces' affinities 0.3 and 0.4 eV off on average, and up to 0.9 and 1.2; the surface energy is untested."}, "notes": ["The slab has no spin, so any moment that Cr would take up at the face is left out.", "The cut leaves half of one plane on each side, and a face that ends in a whole plane can have very different values.", "The slab is bare and stoichiometric. A learned potential (PET-OMat) chose its cut and starting positions, from which r²SCAN relaxed it, with its middle held. A reconstruction may have been missed.", "The remaining notes are on the crystal's structure and ground state.", "The gap in r²SCAN is typically 20 to 30% too narrow, by our tests."], "caution": "Some of these results are doubtful; see the notes after them.", "structure": {"cell": {"a": 5.585, "b": 6.04, "c": 7.32, "alpha": 110.95, "beta": 90.16, "gamma": 117.43}, "sites": [["Ag", "1a", 0, 0, 0], ["Sc", "1b", 0, 0, 0.5], ["Cr", "2i", 0.3647, 0.7627, 0.1825], ["O", "2i", 0.1744, 0.9201, 0.2474], ["O", "2i", 0.2196, 0.4201, 0.5613], ["O", "2i", 0.2153, 0.4786, 0.2118], ["O", "2i", 0.319, 0.0367, 0.6759], ["O", "2i", 0.3883, 0.7025, 0.9539], ["H", "2i", 0.2415, 0.493, 0.459], ["H", "2i", 0.2938, 0.5633, 0.697]], "relaxed_in": "r²SCAN", "starting_structure": "a measured one from the Crystallography Open Database", "slab": {"atoms": 108, "thickness_A": 20.1, "surface_cell": {"a": 6.04, "b": 9.95, "gamma": 95.2}}}, "values": {"surface_energy_J_per_m2": 0.37, "ionisation_energy_eV": 6.96, "electron_affinity_eV": 5.26, "ionisation_energy_hse06_eV": 7.74, "electron_affinity_hse06_eV": 4.9, "gap_at_face_eV": 1.7, "tensile_surface_stress_averaged_over_directions_N_per_m": 0.1, "outer_atoms_move_out_from_slab_middle_A": {"Ag": 0.1}}, "ground_state": {"method": "r²SCAN", "program": "dft", "energy_above_hull_meV_per_atom": 0, "magnetic_order": "none"}, "notes_on_the_results": {"notes": ["Relaxing forms new Cr–O bonds of 1.60 Å in place of severed ones.", "It moves O atoms by up to 2.3 Å, so the values are of a face that has rearranged, and may no longer end as it was cut.", "The cut breaks 6.7 Ag–O (2.35 to 2.41 Å) and 6.7 Cr–O (1.60 Å) bonds per nm², besides 6.7 Ag–O (2.98 to 2.99 Å) contacts, for the two new faces together."]}, "run_times": {"this_property": ["The learned potential PET-OMat, first guess at the structure, which DFT may not use (18 atoms): 10 s on 4 vCPUs (Intel Xeon).", "The learned potential PET-OMat, screening and relaxations of candidate slabs, 3 runs (at most 128 atoms): from 2.7 min (1 face) to 13 min (16 faces) on 16 vCPUs, summing to 20 min.", "r²SCAN relaxation in a fixed cell, 6 runs (cell with vacuum): from 39 s (54 atoms, 9 k-points, 15 steps) to 2.1 min (144 atoms, 6 k-points, 8 steps) on 16 vCPUs, summing to 8.0 min.", "r²SCAN single point, 11 runs: from 6 s (36 atoms, 30 k-points) to 80 s (108 atoms, 12 k-points, cell with vacuum) on 16 vCPUs, summing to 6.7 min.", "r²SCAN single point (18 atoms, 60 k-points): 11 s on 4 vCPUs (Intel Xeon).", "r²SCAN single point with band energies, 3 runs (cell with vacuum): from 2.3 min (90 atoms, 12 k-points, bands at 29 k-points) to 2.7 min (144 atoms, 6 k-points, bands at 17 k-points) on 16 vCPUs (Intel Xeon), summing to 7.5 min.", "r²SCAN single point with band energies, 2 runs (18 atoms, 48 k-points, bands at 1 k-point): 23 to 24 s each on 4 vCPUs (Intel Xeon).", "HSE06 single point with band energies (18 atoms, 48 k-points, bands at 7 k-points): 23 s on 16 vCPUs (Intel Xeon).", "HSE06 single point, 3 runs (cell with vacuum): from 1.7 min (72 atoms, 4 k-points) to 3.3 min (108 atoms, 4 k-points) on 16 vCPUs (Intel Xeon), summing to 6.8 min.", "Together these used 13 vCPU-hours.", "These runs were for 3 cuts of its faces together."]}}